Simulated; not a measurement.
{"formula": "CeTeCl", "space_group": "Pnma", "property": "band gap", "method": {"name": "HSE06, without phonons or spin–orbit coupling", "program": "dft", "known_error": "We have no test on such magnets, and in our tests on 44 magnetic insulators of 3d metals HSE06 missed the measured gap by 0.7 eV on average."}, "notes": ["Whether the gap is direct is judged in the zone of the magnetic cell, which is twice as large as the crystal's primitive cell and folds its bands.", "Spin–orbit coupling, which is left out, splits a partly filled f shell, and may change this gap markedly.", "The remaining notes are on the crystal's structure and ground state.", "r²SCAN leaves the 4f electron of trivalent Ce at the Fermi level, which can make an insulator a metal. A partly filled 4f shell has several states in r²SCAN, and a calculation can end in one that is up to 0.1 eV per atom above the lowest.", "r²SCAN+rVV10 can choose the wrong magnetic order, or give one to a crystal that really has none."], "caution": "The crystal's structure or ground state is in some doubt; see the notes after the results.", "values": {"band_gap_eV": 1.41, "gap_type": "direct", "least_direct_gap_eV": 1.41, "band_gap_with_spin_orbit_eV": null}, "structure": {"cell": {"a": 7.911, "b": 4.468, "c": 9.347}, "sites": [["Ce", "4c", 0.238, 0.25, 0.1316], ["Te", "4c", 0.4626, 0.25, 0.8318], ["Cl", "4c", 0.3645, 0.25, 0.4408]], "relaxed_in": "r²SCAN+rVV10", "starting_structure": "a calculated one from the Materials Project"}, "ground_state": {"method": "r²SCAN+rVV10", "program": "dft", "energy_above_hull_meV_per_atom": 0, "band_gap_eV": 0.92, "band_gap_with_spin_orbit_eV": 0.8, "magnetic_order": "antiferromagnetic", "kind_of_order_is_decided_in_this_method": false}, "notes_on_the_results": {"notes": ["The moments change markedly in HSE06: one on Ce is 0.99 μB and has turned over, against 1.01 μB in r²SCAN+rVV10.", "HSE06 with spin–orbit coupling isn't set up here for magnets. The change that the coupling makes in r²SCAN+rVV10 would leave a gap of 1.29 eV, but what it does to this partly filled shell there needn't hold in HSE06.", "The remaining notes are on the crystal's structure and ground state.", "The magnetic order is undecided, since the states that were compared may fill their orbitals differently.", "The ground state's band edges weren't searched for again with spin–orbit coupling, so its gap with that may be too wide."]}, "run_times": {"this_property": ["HSE06 single point with band energies, 2 runs (24 atoms, 16 k-points, bands at 4 k-points, spin-polarised): 25 to 26 min each on 32 vCPUs (AMD EPYC).", "PBEsol+U single point, with its SCF unconverged (24 atoms, 4 k-points, spin-polarised): 13 min on 4 vCPUs (AMD EPYC).", "PBEsol+U single point, 2 runs (24 atoms, 4 k-points, spin-polarised): 51 s to 19 min each on 4 vCPUs (AMD EPYC).", "PBEsol+U search for the lowest filling of the orbitals (24 atoms, 4 k-points, spin-polarised, light settings): 2.8 min on 4 vCPUs (AMD EPYC).", "Together these used 30 vCPU-hours."]}}